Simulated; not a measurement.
{"formula": "Ga7AlAs8", "space_group": "F-43m", "property": "a dopant's or impurity's charge states, levels and formation energy", "of": {"defect": "Zr on Al's site"}, "series": ["Guests on Al's site in Ga7AlAs8 (F-43m)", "Zr on Al's site in different crystals"], "results": {"r²SCAN": {"method": {"name": "r²SCAN supercell at one k-point, searched from several starting structures in PBEsol, corrected for its size, and set against HSE06's band edges, with the energies of the states that are stable or nearly so from a larger supercell of 128 atoms at four k-points", "program": "VASP 6.6.1 for the supercells and the alignment of the band edges, and our DFT code for the host's permittivities, gap in HSE06 and competing phases, with our own scripts for the search, the relaxations and the size correction", "known_error": "As it's run here, against 33 measured levels of 4d and 5d metals on a site (21 in Si or Ge), this method was 0.18 eV off on average, or 14% of the gap (35% at worst), and mostly too high, where guessing mid-gap is 26% off. Any that it didn't find in the gap (5) count as at its edge. That passed our mark. As it's run here, 16 levels of single donors were 0.12 eV from measured ones on average, or 39% of their mean depth. It gave no value for 4 more, which may be the harder ones. The tests of the method as it's run here weren't blind: the calculation, and our rules for which values count, were refined after results on those cases had been seen, though nothing was fitted to them. With earlier builds and no larger supercell, a blind test missed our pass mark on 20 donors, whose depths were 0.15 eV from measured ones on average (75% of the mean depth). Formation energies were checked only for 8 interstitial 3d metals in Si, and were 0.43 eV (16%) from measured ones on average, and mostly too low.", "formation_energies": "They are VASP's, all lowered by 0.01 eV, which is our DFT code's difference from it on single points at a charge of +1, each with its own elements. That is because VASP's PAW files here are lighter."}, "values": {"host_band_gap_in_HSE06_eV": 1.48, "stable_charges": [1, 0], "further_charges_may_be_stable": true, "transition_levels": [{"charges": "+1/0", "above_valence_band_eV": 1.12, "below_conduction_band_eV": 0.36}], "formation_energy_with_fermi_level_at_valence_band_top_eV": {"+1": 1.52, "0": 2.64}, "formation_energy_with_fermi_level_in_mid_gap_eV": 2.26, "growth_for_these_energies": {"favours_the_defect": "most", "chemical_potentials_from_elements_at_0_K_eV": {"Zr": -2.46, "Al": -1.04}, "in_equilibrium_with": ["solid AlAs from the Materials Project", "solid ZrAs from the Materials Project"]}, "unpaired_electrons": {"+1": 0, "0": 1}, "capture_of_a_carrier": {"check_of_the_relaxation_energy": {"method": "r²SCAN in VASP, on its own structures, corrected for each cell's size", "in_the_first_supercell_at_one_k_point_eV": 0.08, "in_128_atoms_with_four_k_points_eV": 0.1}, "charge_before": 0, "captures": "hole", "zero_phonon_line_eV": 1.12, "relaxation_energy_eV": 0.08, "mean_phonon_energy_meV": null, "huang_rhys_factor": null, "classical_barrier_to_nonradiative_capture_eV": null, "emission_peak_if_radiative_eV": 1.04, "emission_width_at_300_K_eV": 0.15}}, "bader_charges": {"method": "Bader's partition of r²SCAN's density in our DFT code, on VASP's structures and spins, in units of e. They are usually much smaller than formal charges.", "by_the_cell's_charge": {"+1": {"guest": 1.78, "atom_that_it_replaces": 2.1, "nearest_neighbours": [{"element": "As", "count": 4, "mean_charge": -0.98, "in_the_perfect_crystal": -1.11}]}, "0": {"guest": 1.6, "atom_that_it_replaces": 2.1, "nearest_neighbours": [{"element": "As", "count": 4, "mean_charge": -0.98, "in_the_perfect_crystal": -1.11}]}}}, "second_code": {"method": "Our DFT code repeated the stable states in r²SCAN as single points on VASP's structures and spins, with its own PAW files and its own energies of the elements. It then searched each for a lower electronic state, with the spin free and the atoms held. The structures, the band edges, any change in a larger supercell and any hydrogen-like estimate are taken from the first calculation, so those aren't checked.", "levels_above_valence_band": {"(+1/0)": {"VASP_eV": 1.12, "dft_eV": 1.12, "difference_as_percent_of_the_gap": 0.3}}, "formation_energy_from_the_elements_in_mid_gap": {"VASP_eV": 0.85, "dft_eV": 0.84, "difference_as_percent": -1.3}, "search_by_charge": {"+1": "It found no state more than 0.05 eV lower.", "0": "It found no state more than 0.05 eV lower."}}, "g0w0": {"method": "Our DFT code ran G₀W₀ from r²SCAN, without spin–orbit coupling, on the host's own cell, with a k-mesh of 2×2×2, and on the defect's closed shells, with the supercell's 64 sites and one k-point. A closed shell's quasiparticle gives the level with the atoms held, and our own code corrects that for the cell's size, taking its charge as a point. VASP's energy of the relaxation that follows is added where an electron leaves, and subtracted where one arrives. A level that takes several electrons at once is the mean of its steps. These levels weren't converged in the cell's size or checked against measurements, and a d or f level can depend strongly on the functional from which G₀W₀ starts.", "host's_gap_eV": 1.55, "levels": {"(+1/0)": {"r²SCAN's_level_as_percent_of_HSE06's_gap": 76, "G₀W₀'s_level_above_its_valence_band_eV": 1.29, "as_percent_of_its_gap": 84, "steps": [{"from_charge": 1, "to_charge": 0, "G₀W₀'s_level_with_the_atoms_held_eV": 1.39, "r²SCAN's_relaxation_energy_eV": 0.09, "change_in_a_larger_supercell_eV": -0.01}]}}}}, "HSE06": {"method": {"name": "HSE06 supercell at one k-point, with the atoms relaxed from where r²SCAN left them after a search in PBEsol, and corrected for its size, with r²SCAN's changes of energy in a larger supercell of 128 atoms at four k-points", "program": "Our DFT code, after the semilocal runs in VASP 6.6.1, with our own scripts for the search, the relaxations and the size correction", "known_error": "As it's run here, against 33 measured levels of 4d and 5d metals on a site (21 in Si or Ge), this method was 0.12 eV off on average, or 10% of the gap (32% at worst), and mostly too high, where guessing mid-gap is 26% off. Any that it didn't find in the gap (6) count as at its edge. That passed our mark. As it's run here, 19 levels of single donors were 0.10 eV from measured ones on average, or 32% of their mean depth. It gave no value for 1 more, which may be the harder ones. The tests of the method as it's run here weren't blind: the calculation, and our rules for which values count, were refined after results on those cases had been seen, though nothing was fitted to them. With an earlier build of VASP, no larger supercell and the atoms held, a blind test missed our pass mark on 20 donors, whose depths were 0.13 eV from measured ones on average (59% of the mean depth)."}, "values": {"host_band_gap_eV": 1.48, "stable_charges": [1, 0], "further_charges_may_be_stable": true, "transition_levels": [{"charges": "+1/0", "above_valence_band_eV": 1.1, "below_conduction_band_eV": 0.38}], "capture_of_a_carrier": {"check_of_the_relaxation_energy": {"method": "r²SCAN in VASP, on its own structures, corrected for each cell's size", "in_the_first_supercell_at_one_k_point_eV": 0.08, "in_128_atoms_with_four_k_points_eV": 0.1}, "charge_before": 0, "captures": "hole", "zero_phonon_line_eV": 1.1, "relaxation_energy_eV": 0.08, "mean_phonon_energy_meV": null, "huang_rhys_factor": null, "classical_barrier_to_nonradiative_capture_eV": null, "emission_peak_if_radiative_eV": 1.02, "emission_width_at_300_K_eV": 0.15}}}, "DD-RSH-CAM": {"method": {"name": "DD-RSH-CAM supercell at one k-point, with the atoms relaxed from where r²SCAN left them after a search in PBEsol, and corrected for its size, with r²SCAN's changes of energy in a larger supercell of 128 atoms at four k-points", "program": "Our DFT code, after the semilocal runs in VASP 6.6.1, with our own scripts for the search, the relaxations and the size correction", "known_error": "As it's run here, against 31 measured levels of 4d and 5d metals on a site (21 in Si or Ge), this method was 0.17 eV off on average, or 13% of the gap (32% at worst), and mostly too high, where guessing mid-gap is 25% off. Any that it didn't find in the gap (6) count as at its edge. That passed our mark. It gave no value for 2 more. As it's run here, 20 levels of single donors were 0.15 eV from measured ones on average, or 50% of their mean depth, and mostly too deep. The tests of the method as it's run here weren't blind: the calculation, and our rules for which values count, were refined after results on those cases had been seen, though nothing was fitted to them. With an earlier build of VASP, no larger supercell and the atoms held, a blind test missed our pass mark on 17 donors, whose depths were 0.19 eV from measured ones on average (79% of the mean depth)."}, "values": {"host_band_gap_eV": 1.71, "stable_charges": [1, 0], "further_charges_may_be_stable": true, "transition_levels": [{"charges": "+1/0", "above_valence_band_eV": 1.15, "below_conduction_band_eV": 0.56}], "capture_of_a_carrier": {"check_of_the_relaxation_energy": {"method": "r²SCAN in VASP, on its own structures, corrected for each cell's size", "in_the_first_supercell_at_one_k_point_eV": 0.08, "in_128_atoms_with_four_k_points_eV": 0.1}, "charge_before": 0, "captures": "hole", "zero_phonon_line_eV": 1.15, "relaxation_energy_eV": 0.09, "mean_phonon_energy_meV": null, "huang_rhys_factor": null, "classical_barrier_to_nonradiative_capture_eV": null, "emission_peak_if_radiative_eV": 1.07, "emission_width_at_300_K_eV": 0.16}}}}, "agreement": "The functionals r²SCAN, HSE06 and DD-RSH-CAM agree that this defect can turn positive (a donor level), and that it is stable at a charge of +1 and 0. A level counts here however deep it is, and needn't dope the crystal. Further charges may be stable in each. The one level that can be compared is (+1/0): r²SCAN, HSE06 and DD-RSH-CAM put it 76%, 74% and 67% of the way up their gaps, and differ by 9% of the gap. These results aren't independent: the hybrids start from r²SCAN's structures and spins, or from each other's, and try no other charge, and r²SCAN takes HSE06's band edges.", "formation_energy_from_the_elements_in_mid_gap": {"about": "The guest comes from its element at 0 K, and any atom that it replaces returns to its own, so no compound limits their chemical potentials. The Fermi level is in the middle of HSE06's gap, and each method has its own lowest charge there. The elements have r²SCAN's structures and magnetic orders in each method, but for weak moments and moves worth under 0.05 eV, and any change that r²SCAN found in a larger supercell is added in each. Unless it's noted otherwise, the r²SCAN and rev-vdW-DF2 values are VASP's, shifted by our DFT code's difference from it on single points in r²SCAN. The HSE06 value comes from the same code and supercells as its levels, with no dispersion forces. The rev-vdW-DF2 value comes from single points in VASP on r²SCAN's structures and spins, at each charge within 0.5 eV of the lowest in r²SCAN. HSE06's and rev-vdW-DF2's formation energies haven't been checked against measurements. HSE06's value rests on elemental Zr, and a hybrid is poorly suited to a metal with partly filled d bands.", "r²SCAN": {"program": "VASP, shifted towards our DFT code", "charge": 1, "energy_eV": 0.84}, "HSE06": {"program": "our DFT code", "charge": 1, "energy_eV": 0.96, "by_charge_with_fermi_level_at_valence_band_top_eV": {"+1": 0.21, "0": 1.32}}, "rev-vdW-DF2": {"program": "VASP, shifted towards our DFT code", "charge": 1, "energy_eV": 1.1}, "agreement": {"on_the_sign": "they agree", "spread_eV": 0.26, "spread_as_percent_of_the_mean_size": 27}}, "explaining_quantities": {"about": "These are for the first supercell, and the charges that came out stable, except those whose energy is only an estimate. Each functional relaxes from the last one's structure, and stops once it's predicted to gain under 8 meV more (16 in r²SCAN, after its first step), so distances may be a few hundredths of an Å off its own minimum, or still the last one's. One k-point can split bonds that should be equal, by as much as 6% for a soft centre in a narrow gap, and so a splitting of that size doesn't show a real distortion. A guest's move off its site may be false too. Orbitals are Kohn–Sham ones at the supercell's one k-point, which misses the band edges, and count from that functional's own valence-band top with no correction for the cell's charge, so they aren't transition levels. The nearest atoms needn't all be bonded.", "host_band_edges_on_r²SCAN's_structure_with_the_mean_potentials_aligned": {"r²SCAN": {"valence_band_top_eV": 0.0, "conduction_band_bottom_eV": 1.06}, "HSE06": {"valence_band_top_eV": -0.17, "conduction_band_bottom_eV": 1.31}}, "host_static_permittivity_in_r²SCAN_principal_values": [13.1, 13.1, 13.1], "r²SCAN": {"moments_and_shares": "within VASP's atomic spheres", "nearest_atoms_of_the_replaced_atom_Å": {"As": [2.45, 2.45, 2.45, 2.45]}, "by_charge": {"+1": {"nearest_atoms_Å": {"As": [2.6, 2.6, 2.6, 2.61]}, "guest_off_its_site_Å": 0.12, "largest_move_of_a_host_atom_Å": 0.18, "the_cell's_moment_μB": 0, "highest_filled_orbital": {"eV": -0.3, "percent_on_the_guest": 3}, "lowest_empty_orbital": {"eV": 1.18, "percent_on_the_guest": 67}}, "0": {"nearest_atoms_Å": {"As": [2.6, 2.61, 2.61, 2.62]}, "guest_off_its_site_Å": 0.05, "largest_move_of_a_host_atom_Å": 0.2, "the_cell's_moment_μB": 1, "moment_on_the_guest_μB": 0.53, "highest_filled_orbital": {"eV": 0.99, "percent_on_the_guest": 68}, "lowest_empty_orbital": {"eV": 1.4, "percent_on_the_guest": 64}}}}, "HSE06": {"moments_and_shares": "Hirshfeld's and Voronoi's, in our DFT code", "nearest_atoms_of_the_replaced_atom_Å": {"As": [2.45, 2.45, 2.45, 2.45]}, "by_charge": {"+1": {"nearest_atoms_Å": {"As": [2.57, 2.57, 2.57, 2.58]}, "guest_off_its_site_Å": 0.11, "largest_move_of_a_host_atom_Å": 0.15, "the_cell's_moment_μB": 0, "highest_filled_orbital": {"eV": -0.34, "percent_on_the_guest": 2}, "lowest_empty_orbital": {"eV": 1.59, "percent_on_the_guest": 48}}, "0": {"no_atom_moved_in_this_functional": true, "nearest_atoms_Å": {"As": [2.59, 2.59, 2.59, 2.61]}, "guest_off_its_site_Å": 0.05, "largest_move_of_a_host_atom_Å": 0.17, "the_cell's_moment_μB": 1, "moment_on_the_guest_μB": 0.66, "highest_filled_orbital": {"eV": 0.89, "percent_on_the_guest": 55}, "lowest_empty_orbital": {"eV": 1.87, "percent_on_the_guest": 40}}}}, "DD-RSH-CAM": {"moments_and_shares": "Hirshfeld's and Voronoi's, in our DFT code", "nearest_atoms_of_the_replaced_atom_Å": {"As": [2.44, 2.44, 2.44, 2.44]}, "by_charge": {"+1": {"nearest_atoms_Å": {"As": [2.57, 2.57, 2.57, 2.58]}, "guest_off_its_site_Å": 0.11, "largest_move_of_a_host_atom_Å": 0.16, "the_cell's_moment_μB": 0, "highest_filled_orbital": {"eV": -0.34, "percent_on_the_guest": 2}, "lowest_empty_orbital": {"eV": 1.64, "percent_on_the_guest": 46}}, "0": {"nearest_atoms_Å": {"As": [2.6, 2.6, 2.6, 2.61]}, "guest_off_its_site_Å": 0.05, "largest_move_of_a_host_atom_Å": 0.18, "the_cell's_moment_μB": 1, "moment_on_the_guest_μB": 0.66, "highest_filled_orbital": {"eV": 0.91, "percent_on_the_guest": 55}, "lowest_empty_orbital": {"eV": 1.9, "percent_on_the_guest": 39}}}}}, "structure": {"host": {"relaxed_in": "r²SCAN", "relaxed_by": "our DFT code", "cell": {"a": 11.34}, "sites": [["Ga", "4a", 0, 0, 0], ["Ga", "24g", 0.0002, 0.25, 0.25], ["Al", "4b", 0.5, 0.5, 0.5], ["As", "16e", 0.3751, 0.3751, 0.3751], ["As", "16e", 0.875, 0.875, 0.875]], "starting_structure": "an ordered model of a disordered alloy, made by putting other elements into a structure from the Materials Project or the Crystallography Open Database and relaxing it with the learned potential PET-OMat"}, "defect_in_r²SCAN": {"supercell_vectors_Å": [[0.0, 11.34, 0.0], [-11.34, 0.0, 0.0], [0.0, 0.0, 11.34]], "the_16_nearest_atoms_from_the_guest_by_charge_Å": {"+1": [["As", -1.44, -1.44, -1.62], ["As", 1.62, -1.44, 1.44], ["As", -1.44, 1.62, 1.44], ["As", 1.51, 1.51, -1.51], ["Ga", -2.8, 0.07, 2.81], ["Ga", -2.81, -2.81, -0.07], ["Ga", 0.07, -2.81, 2.81], ["Ga", -2.81, 0.1, -2.97], ["Ga", 0.1, -2.81, -2.97], ["Ga", 2.97, 0.1, 2.81], ["Ga", -2.81, 2.97, -0.1], ["Ga", 0.1, 2.97, 2.81], ["Ga", 2.97, -2.81, -0.1], ["Ga", 0.06, 2.93, -2.93], ["Ga", 2.93, 0.06, -2.93], ["Ga", 2.93, 2.93, -0.05]], "0": [["As", -1.51, -1.5, -1.51], ["As", 1.55, -1.46, 1.5], ["As", -1.46, 1.57, 1.49], ["As", 1.52, 1.54, -1.47], ["Ga", -2.82, 0.05, 2.85], ["Ga", 0.04, -2.82, 2.87], ["Ga", 0.03, -2.83, -2.87], ["Ga", -2.83, 0.05, -2.86], ["Ga", -2.87, -2.86, -0.01], ["Ga", 2.91, -2.83, 0.01], ["Ga", 2.89, 0.05, -2.85], ["Ga", -2.84, 2.92, 0.01], ["Ga", 0.03, 2.91, -2.85], ["Ga", 2.91, 0.05, 2.86], ["Ga", 0.03, 2.92, 2.87], ["Ga", 2.9, 2.91, 0.0]]}}}, "notes": {"on all the methods": ["Charges from +1 to −1 were calculated, in a supercell of 64 atoms whose images lie 11.3 Å apart. There, at one mean-value k-point, away from Γ, VASP relaxed 25 defect structures with PBEsol, and then, with r²SCAN, the best at each charge that the defect held. A relaxation stops, often at its first step in the second functional, once it is predicted to gain under 4 meV more in the first or 8 meV in the second (16 after its first step), and that gain is counted. One that runs out of steps may have up to 50 meV left. The size correction (after Kumagai and Oba) uses a static permittivity of 13.1. Of the structures in PBEsol, 16 began from random distortions, at charges of +1 and 0. Where PBEsol left other forms near the best there, the lowest few were relaxed in r²SCAN too. That stage found no clearly lower state that is counted.", "Only the nearest neighbours are listed, so longer bonds may be left out.", "Every value leaves out spin–orbit coupling, which in r²SCAN narrows the host's gap by 0.10 eV (10%).", "The host was relaxed with its symmetry kept. On a coarser k-mesh that both codes took, VASP's gap with the supercell's PAW files differs from our DFT code's in HSE06 by −0.015 eV (−1.0%), and in DD-RSH-CAM by −0.066 eV (−3.8%). The conduction-band bottom is set by our DFT code's gap, so depths below it from VASP's cells would change by as much against VASP's own.", "DD-RSH-CAM's share of exact exchange comes from the electronic permittivity in r²SCAN, and wasn't made self-consistent. Fitted to the screening in the random-phase approximation on r²SCAN's bands, its inverse range is 1.20 Å⁻¹.", "The search can still miss a lower structure. In 91 settled defects of a random sample, twelve further random starting structures at each charge that they held lowered the least energy at some Fermi level by over 0.1 eV in 11, in r²SCAN's first supercell. The median of those falls was 0.4 eV (17% of the gap), and the largest 1.9 eV. Counting unstable charges too, 27 of 424 states fell by over 0.1 eV. This record's values include no such further random structures.", "To scale any error here, 0.1 eV is 6.7% of this crystal's gap in HSE06. The tests and other runs of ours that the methods' notes cite mostly used earlier builds of the programs."], "on r²SCAN": ["Aligned by the mean electrostatic potential, HSE06's valence-band top lies 0.17 eV below r²SCAN's, and its conduction-band bottom 0.25 eV above r²SCAN's, whose gap is 1.06 eV with the supercell's settings. Unless it is said below, a deep level stays put while those edges move, so its depth changes by that edge's shift.", "With r²SCAN, VASP also relaxed the states that are stable or nearly so in a larger supercell, of 128 atoms whose images lie 16.0 Å apart, and corrected them likewise. That changed their energies by +0.02 eV at +1, +0.01 eV at 0 and −0.03 eV at 0 with the electron trapped. In that cell they and the perfect crystal were last relaxed with four k-points in place of one, which by itself changed their energies by up to 0.02 eV, except that a state with a trapped or a widely spread carrier kept one, and takes that change from a state without it. The results include those changes, while the structures and the relaxation that follows a capture are the first cell's. Any other charge takes the change of the nearest one that was repeated without a trapped carrier. Counting from the valence-band top, the first cell alone gave (+1/0) at 1.13 eV.", "At a charge of +1, it has 4 As at 2.60 Å, where Al had 4 As at 2.45 Å. At a charge of 0, with one unpaired electron and 75% of the atoms' spin on one Zr, it has 4 As at 2.61 Å, where Al had 4 As at 2.45 Å.", "These energies put the crystal 2 meV per atom above its competing phases of other formulas, which is within the functional's error, so it is taken as level with them, which narrows the chemical potentials' range or fixes them.", "At a charge of 0 the defect can capture a hole from the valence-band top, which frees 1.12 eV. The atoms then move, by 1.7 amu^½ Å in mass-weighted distance, and give 0.08 eV to phonons, so the emission peaks at 1.04 eV. Of that relaxation, 0.02 eV is the correction for the cell's size, mostly for the ions' polarisation beyond it. The motion and its forces are only those within the cell. They relax too little within the cell for the phonons' energy to be told from noise, but by a classical estimate the band is 0.15 eV wide at half its height at 300 K. As it came, that energy is 26 meV, for a Huang–Rhys factor of 3.1, which is only for information. The two states' parabolas cross 3.3 eV up, which is the classical barrier to capture without light. Any error in HSE06's gap passes into these energies. This isn't the light of a transition within Zr's own d or f shells, which wasn't calculated. With so little relaxation the barrier can't be told from noise either. In our tests of an earlier version of this method in GaN, emission peaks were 0.15 to 0.9 eV too low, or 4 to 26% of its gap.", "Where Zr has a partly filled d or f shell, its levels are less sure, since r²SCAN misplaces such a shell. At a charge of −1 the extra electrons spread widely from each of the search's usual starting structures that settled in PBEsol, whose conduction band lies too low. So three distorted starting structures were relaxed again at a k-point where that band lies 0.73 eV higher. None gave a settled structure with those electrons localised in the gap. A DX centre isn't ruled out.", "The chemical potentials rest on energies at 0 K in r²SCAN, by our DFT code, of the elements, the host and any competing phases, each relaxed within its symmetry and searched for lower magnetic states in small cells. Those phases were picked from lists of known and predicted crystals by earlier calculations and learned potentials' estimates, so one may have been missed. Unmeasured cells that seem to be only the host with a little of the guest weren't counted.", "The formation energy depends only on the difference between the two chemical potentials, and other pairs may give the same."], "on HSE06": ["Our DFT code then relaxed the perfect cell and three of the defect's structures in HSE06, on the same lattice. The perfect cell's atoms hardly moved. The valence-band top and the gap of 1.48 eV are HSE06's by our DFT code for the crystal's own cell, whose atoms were relaxed likewise, but on a k-mesh and with its symmetry kept. That hardly changed the gap.", "At each structure's end our DFT code searched for a lower electronic state, with the net spin free. The atoms were held in that search, so it can miss a state that is lower only once they have moved. For the states that count it found none more than 0.03 eV lower.", "With r²SCAN, VASP also relaxed the states that are stable or nearly so in a larger supercell, of 128 atoms whose images lie 16.0 Å apart, and corrected them likewise. That changed their energies by +0.02 eV at +1 and +0.01 eV at 0. In that cell they and the perfect crystal were last relaxed with four k-points in place of one, which by itself changed their energies by up to 0.02 eV, except that a state with a trapped or a widely spread carrier kept one, and takes that change from a state without it. HSE06 wasn't run in that cell, and its energies at those charges are given the same changes. Any other charge takes the change of the nearest one that was repeated without a trapped carrier. Where its own electron is spread and not trapped, that state takes the change of the one without it.", "As the Fermi level rises through the gap, the defect's charge goes from +1 to 0. (+1/0) lies 1.10 eV above the valence-band top and 0.38 eV below the conduction-band bottom. No negative state was found to be stable in the gap.", "Counting from the valence-band top, the study from r²SCAN's energies, in the same gap, has (+1/0) at 1.12 eV.", "At a charge of +1, it has 4 As at 2.57 Å, where Al had 4 As at 2.45 Å. At a charge of 0, with one unpaired electron and 66% of the atoms' spin on one Zr, it has 4 As at 2.60 Å, where Al had 4 As at 2.45 Å.", "The defect's own relaxation in HSE06 gained 0.01 eV at +1 and 0.00 eV at 0.", "At a charge of 0 the defect can capture a hole from the valence-band top, which frees 1.10 eV. The atoms then move, by 1.6 amu^½ Å in mass-weighted distance, and give 0.08 eV to phonons, so the emission peaks at 1.02 eV. Of that relaxation, 0.02 eV is the correction for the cell's size, mostly for the ions' polarisation beyond it. The motion and its forces are only those within the cell. They relax too little within the cell for the phonons' energy to be told from noise, but by a classical estimate the band is 0.15 eV wide at half its height at 300 K. As it came, that energy is 26 meV, for a Huang–Rhys factor of 3.2, which is only for information. The two states' parabolas cross 3.1 eV up, which is the classical barrier to capture without light. Any error in HSE06's gap passes into these energies. This isn't the light of a transition within Zr's own d or f shells, which wasn't calculated. With so little relaxation the barrier can't be told from noise either. This hybrid's light, as it's calculated here, wasn't checked against measurement.", "Where Zr has a partly filled d or f shell, its levels are less sure, since its starting structures and spins come from semilocal functionals, and a hybrid too can misplace such a shell. At a charge of −1 the extra electrons spread widely from each of the search's usual starting structures that settled in PBEsol, whose conduction band lies too low. So three distorted starting structures were relaxed again at a k-point where that band lies 0.73 eV higher. None gave a settled structure with those electrons localised in the gap. A DX centre isn't ruled out."], "on DD-RSH-CAM": ["Our DFT code then relaxed the perfect cell and three of the defect's structures in DD-RSH-CAM, on the same lattice. The perfect cell's atoms moved by up to 0.01 Å, which gained 0.00 eV, and the defect's structures were given the same moves beforehand. The valence-band top and the gap of 1.71 eV are DD-RSH-CAM's by our DFT code for the crystal's own cell, whose atoms were relaxed likewise, but on a k-mesh and with its symmetry kept. That hardly changed the gap. DD-RSH-CAM's share of exact exchange falls from 100% at short range to 9% at long range, which is the inverse of the crystal's electronic permittivity, and is half way between at 0.4 Å.", "At each structure's end our DFT code searched for a lower electronic state, with the net spin free. The atoms were held in that search, so it can miss a state that is lower only once they have moved. For the states that count it found none more than 0.03 eV lower.", "With r²SCAN, VASP also relaxed the states that are stable or nearly so in a larger supercell, of 128 atoms whose images lie 16.0 Å apart, and corrected them likewise. That changed their energies by +0.02 eV at +1 and +0.01 eV at 0. In that cell they and the perfect crystal were last relaxed with four k-points in place of one, which by itself changed their energies by up to 0.02 eV, except that a state with a trapped or a widely spread carrier kept one, and takes that change from a state without it. DD-RSH-CAM wasn't run in that cell, and its energies at those charges are given the same changes. Any other charge takes the change of the nearest one that was repeated without a trapped carrier. Where its own electron is spread and not trapped, that state takes the change of the one without it.", "As the Fermi level rises through the gap, the defect's charge goes from +1 to 0. (+1/0) lies 1.15 eV above the valence-band top and 0.56 eV below the conduction-band bottom. No negative state was found to be stable in the gap.", "Counting from the valence-band top, the study from r²SCAN's energies, in HSE06's gap of 1.5 eV, has (+1/0) at 1.12 eV. That puts (+1/0) 0.36 eV below HSE06's conduction-band bottom.", "At a charge of +1, it has 4 As at 2.57 Å, where Al had 4 As at 2.44 Å. At a charge of 0, with one unpaired electron and 65% of the atoms' spin on one Zr, it has 4 As at 2.60 Å, where Al had 4 As at 2.44 Å.", "The defect's own relaxation in DD-RSH-CAM gained 0.01 eV at +1 and 0.00 eV at 0.", "At a charge of 0 the defect can capture a hole from the valence-band top, which frees 1.15 eV. The atoms then move, by 1.7 amu^½ Å in mass-weighted distance, and give 0.09 eV to phonons, so the emission peaks at 1.07 eV. Of that relaxation, 0.02 eV is the correction for the cell's size, mostly for the ions' polarisation beyond it. The motion and its forces are only those within the cell. They relax too little within the cell for the phonons' energy to be told from noise, but by a classical estimate the band is 0.16 eV wide at half its height at 300 K. As it came, that energy is 26 meV, for a Huang–Rhys factor of 3.3, which is only for information. The two states' parabolas cross 3.3 eV up, which is the classical barrier to capture without light. Any error in DD-RSH-CAM's gap passes into these energies. This isn't the light of a transition within Zr's own d or f shells, which wasn't calculated. With so little relaxation the barrier can't be told from noise either. This hybrid's light, as it's calculated here, wasn't checked against measurement.", "Where Zr has a partly filled d or f shell, its levels are less sure, since its starting structures and spins come from semilocal functionals, and a hybrid too can misplace such a shell. At a charge of −1 the extra electrons spread widely from each of the search's usual starting structures that settled in PBEsol, whose conduction band lies too low. So three distorted starting structures were relaxed again at a k-point where that band lies 0.73 eV higher. None gave a settled structure with those electrons localised in the gap. A DX centre isn't ruled out."]}, "run_times": ["HSE06 single point, with a search for lower states, in our DFT code, 2 runs (64 atoms): 180 to 267 s each on 8 vCPUs (AMD EPYC, Intel Xeon).", "HSE06 relaxation, with a search for lower states, in our DFT code, 4 runs (64 atoms): 117 to 1,851 s each on 8 vCPUs (AMD EPYC, Intel Xeon).", "HSE06 band edges of the host in our DFT code, 2 runs (16 atoms): 17 to 40 s each on 16 vCPUs (AMD EPYC, Intel Xeon).", "HSE06 relaxation of the host's own cell in our DFT code (16 atoms): 37 s on 16 vCPUs (Intel Xeon).", "DD-RSH-CAM single point, with a search for lower states, in our DFT code, 2 runs (64 atoms): 214 to 259 s each on 8 vCPUs (AMD EPYC, Intel Xeon).", "DD-RSH-CAM relaxation, with a search for lower states, in our DFT code, 4 runs (64 atoms): 169 to 3,087 s each on 8 vCPUs (AMD EPYC, Intel Xeon).", "DD-RSH-CAM band edges of the host in our DFT code (16 atoms): 20 s on 16 vCPUs (AMD EPYC).", "DD-RSH-CAM relaxation of the host's own cell in our DFT code (16 atoms): 61 s on 8 vCPUs (AMD EPYC).", "DD-RSH-CAM band edges of the host in our DFT code (16 atoms): 48 s on 8 vCPUs (AMD EPYC).", "HSE06 single point of a reference in our DFT code, 2 runs (1 to 2 atoms): 11 to 18 s each on 8 vCPUs (AMD EPYC).", "r²SCAN single point, with a search for lower states, in our DFT code, 3 runs (64 atoms): 52 to 272 s each on 8 vCPUs (AMD EPYC, Intel Xeon).", "r²SCAN single point of a reference in our DFT code, 2 runs (1 to 2 atoms): 2 to 11 s each on 8 vCPUs (AMD EPYC, Intel Xeon).", "G₀W₀ of the host in our DFT code (16 atoms): 36 s on 16 vCPUs (Intel Xeon).", "G₀W₀ of a doped supercell in our DFT code (64 atoms): 70 s on 16 vCPUs (AMD EPYC)."]}